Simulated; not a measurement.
{"formula": "CsK2Bi", "space_group": "Fm-3m", "property": "relaxed structure and formation energy", "method": {"name": "r²SCAN+rVV10", "program": "our DFT code"}, "notes": ["A learned potential took the relaxation's first steps, and DFT finished it. No distortion of lower symmetry was looked for, except any that an order of spins or orbitals brings, so the crystal may be unstable against one.", "The values with spin–orbit coupling rest on a further run, with no atom moved. All the others leave it out. In our tests on six compounds, our DFT code and VASP differed by 0.01 eV per atom on average in the coupling's effect on the formation energy.", "The hull is built from a list of measured and predicted phases of these elements, in the same method. Most of those were relaxed by a learned potential and then loosely by DFT, which in a few left the potential's cell as it was.", "Without spin–orbit coupling, which lowers free atoms of Tl, Pb, Bi and Po, the cohesive energy is too high.", "The formation energy is relative to bcc Cs, bcc K and rhombohedral Bi.", "Our list of phases has no other structure of this formula, so none was compared.", "The relaxed crystal is itself among the listed phases, one from the Materials Project.", "Its two gaps alone don't show whether spin–orbit coupling has inverted the bands.", "Without spin–orbit coupling, the gap in r²SCAN+rVV10 of a compound of Pb, Bi or Po can be far wider than the real one, as it is in PbTe and Bi₂Te₃.", "With spin–orbit coupling a gap in r²SCAN+rVV10 is usually too narrow, unless the bands are inverted, so it needn't be nearer the real one than the gap without."], "structure": {"cell": {"a": 8.688}, "sites": [["Cs", "4a", 0, 0, 0], ["K", "8c", 0.25, 0.25, 0.25], ["Bi", "4b", 0.5, 0.5, 0.5]], "relaxed_in": "r²SCAN+rVV10", "before_relaxation": {"source": "a calculated one from the Open Quantum Materials Database", "space_group": "Fm-3m", "cell": {"a": 8.893}, "sites": [["Cs", "4a", 0, 0, 0], ["K", "8c", 0.25, 0.25, 0.25], ["Bi", "4b", 0.5, 0.5, 0.5]]}}, "values": {"formation_energy_eV_per_atom": -0.552, "energy_above_hull_meV_per_atom": 0, "cohesive_energy_eV_per_atom": 1.84, "band_gap_eV": 1.06, "gap_is_direct": true, "least_direct_gap_eV": 1.06, "density_g_per_cm3": 4.26, "volume_Å3_per_atom": 40.98, "magnetic_order": "none", "formation_energy_with_spin_orbit_eV_per_atom": -0.536, "band_gap_with_spin_orbit_eV": 0.64, "least_direct_gap_with_spin_orbit_eV": 0.64, "dimensions_of_bonding": 3, "is_polar": false, "nearest_neighbours_Å": {"Cs–K": 3.76, "K–Bi": 3.76}, "neighbours": {"Cs": "8 K at 3.76 Å and 6 Bi at 4.34 Å", "K": "4 Bi at 3.76 Å, 4 Cs at 3.76 Å and 6 K at 4.34 Å", "Bi": "8 K at 3.76 Å and 6 Cs at 4.34 Å"}, "lowest_mixture_of_other_formulas": [{"formula": "K3Bi", "space_group": "P6_3/mmc", "share_of_atoms": 0.5, "formation_energy_eV_per_atom": -0.507, "structure_is_from": "the Materials Project"}, {"formula": "Cs2KBi", "space_group": "P6_3/mmc", "share_of_atoms": 0.5, "formation_energy_eV_per_atom": -0.534, "structure_is_from": "OQMD"}], "energy_above_that_mixture_meV_per_atom": -32}, "notes_on_the_results": {"notes": ["No moments survive from a start with parallel spins.", "The band gap is direct, at Γ."], "on_the_method": {"known_error": "On compounds with a large volume per atom in our tests, it missed measured formation enthalpies by 0.06 eV per atom and volumes by 1.7% on average. Its competing phases and elements may have used any of our builds. Put on one zero, their energies agreed within 0.13 meV per atom in nine of ten, but about one magnetic run in fifty ended in another state."}}, "run_times": {"relaxation_and_ground_state": ["The learned potential PET-MAD, first guess at the structure, which DFT may not use (4 atoms): 15 s on 4 vCPUs (AMD EPYC).", "Our DFT code, r²SCAN+rVV10 single point, 2 runs (4 atoms, 4×4×4 k-mesh): 4 s and 5 s (spin-polarised) on 4 vCPUs (AMD EPYC).", "Our DFT code, r²SCAN+rVV10 relaxation, 2 runs (4 atoms, 4 steps): 7 s (4×4×4 k-mesh) and 8 s (6×6×6 k-mesh) on 4 vCPUs (AMD EPYC).", "Our DFT code, r²SCAN+rVV10 single point with band energies, 2 runs (4 atoms, 4×4×4 k-mesh): 4 s (bands at 2 k-points) and 6 s (bands at 32 k-points) on 4 vCPUs (AMD EPYC).", "Our DFT code, r²SCAN+rVV10+SOC single point with band energies (4 atoms, 4×4×4 k-mesh, bands at 7 k-points): 6 s on 4 vCPUs (AMD EPYC).", "Our DFT code, r²SCAN+rVV10+SOC single point with band energies (4 atoms, 4×4×4 k-mesh, with a search for the band edges over many further k-points): 5 s on 16 vCPUs (AMD EPYC).", "Together these used 5.0 vCPU-minutes."]}}